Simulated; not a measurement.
{"formula": "LiCeCu2P2", "space_group": "P-3m1", "property": "magnetic moments under pressure", "method": {"name": "r²SCAN, from cells of slightly less and more volume with the shape and atoms relaxed, at 0 K", "program": "dft", "known_error": "In our tests of r²SCAN on three strongly magnetic metals, the net moment's fall with pressure was within 12% of the measured one in two of them, but three times too small in YFe₂, and in 29 crystals whose d ln m/d ln V was 1 or more, another meta-GGA found no magnetic order in half, and typically differed by a factor of two in the rest."}, "notes": ["The remaining notes are on the crystal's structure and ground state.", "r²SCAN leaves the 4f electron of trivalent Ce at the Fermi level, which can make an insulator a metal. A partly filled 4f shell has several states in r²SCAN, and a calculation can end in one that is up to 0.1 eV per atom above the lowest.", "r²SCAN can give a metal moments that are too large, or that the real one lacks, and can choose the wrong order."], "caution": "Some of these results are doubtful; see the notes after them.", "values": {"log_moment_slope_with_log_volume": null, "hydrostatic_bulk_modulus_GPa": null}, "structure": {"cell": {"a": 4.017, "c": 6.787}, "sites": [["Li", "1a", 0, 0, 0], ["Ce", "1b", 0, 0, 0.5], ["Cu", "2d", "1/3", "2/3", 0.1575], ["P", "2d", "1/3", "2/3", 0.773]], "relaxed_in": "r²SCAN", "starting_structure": "a calculated one from the Materials Project"}, "ground_state": {"method": "r²SCAN", "program": "dft", "energy_above_hull_meV_per_atom": 0, "magnetic_order": "ferromagnetic", "kind_of_order_is_decided_in_this_method": false}, "notes_on_the_results": {"notes": ["Under pressure the energy jumps in a strained cell, as it does where the electrons end in another state, so no slope is given.", "Its elastic constants didn't settle whether the structure is mechanically stable, and these results are for it with its symmetry kept.", "The remaining notes are on the crystal's structure and ground state.", "The magnetic order is undecided, since the lowest states are too close to rank with confidence."]}, "run_times": {"this_property": ["r²SCAN relaxation in a fixed cell, 5 runs (6 atoms, 1,125 k-points, spin-polarised): from 53 s (2 steps) to 4.6 min (5 steps) on 16 vCPUs (AMD EPYC), summing to 9.8 min."]}}